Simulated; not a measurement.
{"formula": "MnCr2O4", "space_group": "Pnma", "property": "altermagnetism and spin splitting", "method": {"name": "r²SCAN+U (U = 1.7 eV on Mn and 1 eV on Cr)", "program": "dft", "known_error": "Its classing of a given order agreed with a second analysis for all 137 antiferromagnets in our tests, so it is as sure as the calculated order and structure."}, "notes": ["The remaining notes are on the crystal's structure and ground state.", "In our tests on oxides, the gap in r²SCAN with a U missed measured ones by 0.5 eV on average, and was about as often too wide as too narrow.", "r²SCAN+U can choose the wrong magnetic order, or give one to a crystal that really has none."], "structure": {"cell": {"a": 8.993, "b": 2.902, "c": 10.441}, "sites": [["Mn", "4c", 0.2422, 0.25, 0.1583], ["Cr", "4c", 0.0552, 0.25, 0.3832], ["Cr", "4c", 0.0903, 0.25, 0.9008], ["O", "4c", 0.0903, 0.25, 0.5712], ["O", "4c", 0.3014, 0.25, 0.8308], ["O", "4c", 0.3818, 0.25, 0.5345], ["O", "4c", 0.4582, 0.25, 0.2843]], "relaxed_in": "r²SCAN+U (U = 1.7 eV on Mn and 1 eV on Cr)", "starting_structure": "a calculated one from the Open Quantum Materials Database"}, "values": {"is_altermagnet": false, "largest_spin_moment_within_a_sphere_μB": 4.29, "best_other_order_less_best_altermagnet_meV_per_magnetic_atom": -27}, "ground_state": {"method": "r²SCAN+U", "program": "dft", "energy_above_hull_meV_per_atom": 75, "magnetic_order": "antiferromagnetic"}, "notes_on_the_results": {"notes": ["In the calculated order, spins are opposed in all of the Cr1–Mn pairs at 2.85 Å and in all at 2.89 Å. An element's sites are numbered as they come in the structure. The real crystal's pattern can be another.", "It isn't an altermagnet, since a translation takes one spin's atoms to the other's, which makes the two spins' bands the same at every k-point. Of the orders that were searched, the best altermagnet lies 27 meV per Mn or Cr atom higher. That compares the best order of each sort on the structure and k-points of the search's rougher runs, and so leaves out what each gains by relaxing.", "The remaining notes are on the crystal's structure and ground state.", "The crystal lies 75 meV per atom above another structure of this formula, a measured one (COD 9012051) in space group Fd-3m."]}}